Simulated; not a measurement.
{"formula": "ZnNi2TeO6", "space_group": "Pnnm", "property": "infrared spectrum", "method": {"name": "r²SCAN+U (U = 2.4 eV on Ni), from the harmonic vibrations at Γ and the Born charges, with those charges from Berry phases, and with the electronic permittivity in HSE06", "program": "dft", "known_error": "In our tests of r²SCAN on 200 measured infrared and Raman lines of 41 crystals, half of the frequencies were within 1.6% and nine in ten within 7%, soft ones worst, but no intensity was compared with a measurement; none of those tests was on a magnet."}, "notes": ["In our tests HSE06's electronic permittivity was 5% below the measured one in MnO, and 7 to 25% below PBEsol+U's in four oxides.", "By symmetry, the optical modes are 6Ag + 6B1g + 6B2g + 6B3g, seen in Raman spectra alone; 6B1u + 10B2u + 10B3u, seen in infrared spectra alone; and 7Au, seen in neither.", "Only a few kinds of bond are examined in naming a mode's motion, so it may also stretch others.", "The lines are at their harmonic, transverse frequencies, and a negative one is imaginary. Stability away from Γ wasn't calculated. Intensities are areas, averaged over directions and for a mole of the formula as it's written. A relative one has the largest as 100, and is null where symmetry forbids the line. Brackets give the direction of the field that is absorbed. Only the main shares of the kinetic energy are given.", "The values leave out spin–orbit coupling.", "The remaining notes are on the crystal's structure and ground state.", "In our tests on oxides of divalent Mn or Ni, the gap in r²SCAN with a U was mostly too narrow, by up to 1.8 eV.", "r²SCAN+U can choose the wrong magnetic order, or give one to a crystal that really has none."], "caution": "Some of these results are doubtful; see the notes after them.", "structure": {"cell": {"a": 5.034, "b": 5.146, "c": 8.424}, "sites": [["Zn", "2a", 0, 0, 0], ["Ni", "4f", 0, 0.5, 0.3], ["Te", "2b", 0, 0, 0.5], ["O", "4g", 0.3094, 0.1757, 0], ["O", "8h", 0.2222, 0.1661, 0.3421]], "relaxed_in": "r²SCAN+U (U = 2.4 eV on Ni)", "starting_structure": "a calculated one from the Alexandria database"}, "values": {"infrared_active_lines": 26, "strongest_line_cm-1": null, "as_calculated_for_the_unstable_structure": {"strongest_line_cm-1": 453, "its_intensity_km_per_mol": 854, "total_intensity_km_per_mol": 5631, "highest_polar_longitudinal_frequency_cm-1": 878, "lines": [{"frequency_cm-1": -131, "symmetry": "B2u (∥ b)", "relative_intensity": 21, "raman_active": false, "kinetic_energy": "Zn 79%"}, {"frequency_cm-1": -124, "symmetry": "B3u (∥ a)", "relative_intensity": 14, "raman_active": false, "kinetic_energy": "Zn 88%"}, {"frequency_cm-1": -74, "symmetry": "B1u (∥ c)", "relative_intensity": 15, "raman_active": false, "kinetic_energy": "Zn 81%"}, {"frequency_cm-1": 7, "symmetry": "Au", "relative_intensity": null, "raman_active": false, "kinetic_energy": "Zn 98%"}, {"frequency_cm-1": 52, "symmetry": "B3g", "relative_intensity": null, "raman_active": true, "kinetic_energy": "O 82%, Ni 18%"}, {"frequency_cm-1": 119, "symmetry": "B2u (∥ b)", "relative_intensity": 1, "raman_active": false, "kinetic_energy": "Te 54%, O 25%, Zn 20%"}, {"frequency_cm-1": 123, "symmetry": "B2g", "relative_intensity": null, "raman_active": true, "kinetic_energy": "O 78%, Ni 22%"}, {"frequency_cm-1": 126, "symmetry": "B3u (∥ a)", "relative_intensity": 0, "raman_active": false, "kinetic_energy": "Te 50%, O 22%, Ni 18%"}, {"frequency_cm-1": 171, "symmetry": "Au", "relative_intensity": null, "raman_active": false, "kinetic_energy": "Te 46%, Ni 33%, O 22%"}, {"frequency_cm-1": 185, "symmetry": "B2u (∥ b)", "relative_intensity": 3, "raman_active": false, "kinetic_energy": "Ni 71%"}, {"frequency_cm-1": 187, "symmetry": "B3g", "relative_intensity": null, "raman_active": true, "kinetic_energy": "Ni 67%, O 33%"}, {"frequency_cm-1": 188, "symmetry": "B2g", "relative_intensity": null, "raman_active": true, "kinetic_energy": "Ni 58%, O 42%"}, {"frequency_cm-1": 193, "symmetry": "Au", "relative_intensity": null, "raman_active": false, "kinetic_energy": "Ni 60%, Te 23%, O 16%"}, {"frequency_cm-1": 210, "symmetry": "B3u (∥ a)", "relative_intensity": 1, "raman_active": false, "kinetic_energy": "Ni 59%, Te 33%"}, {"frequency_cm-1": 219, "symmetry": "Ag", "relative_intensity": null, "raman_active": true, "kinetic_energy": "Ni 99%"}, {"frequency_cm-1": 234, "symmetry": "B1g", "relative_intensity": null, "raman_active": true, "kinetic_energy": "Ni 93%"}, {"frequency_cm-1": 235, "symmetry": "B2g", "relative_intensity": null, "raman_active": true, "kinetic_energy": "Ni 95%"}, {"frequency_cm-1": 238, "symmetry": "B3u (∥ a)", "relative_intensity": 5, "raman_active": false, "kinetic_energy": "Ni 53%, O 31%"}, {"frequency_cm-1": 246, "symmetry": "B3g", "relative_intensity": null, "raman_active": true, "kinetic_energy": "Ni 98%"}, {"frequency_cm-1": 248, "symmetry": "B1u (∥ c)", "relative_intensity": 26, "raman_active": false, "kinetic_energy": "Ni 68%, Te 17%"}, {"frequency_cm-1": 255, "symmetry": "B2u (∥ b)", "relative_intensity": 9, "raman_active": false, "kinetic_energy": "Ni 54%, O 19%"}, {"frequency_cm-1": 267, "symmetry": "Au", "relative_intensity": null, "raman_active": false, "kinetic_energy": "O 87%"}, {"frequency_cm-1": 286, "symmetry": "B2g", "relative_intensity": null, "raman_active": true, "kinetic_energy": "O 85%"}, {"frequency_cm-1": 294, "symmetry": "B3g", "relative_intensity": null, "raman_active": true, "kinetic_energy": "O 89%"}, {"frequency_cm-1": 299, "symmetry": "B3u (∥ a)", "relative_intensity": 4, "raman_active": false, "kinetic_energy": "O 58%, Zn 18%, Ni 17%"}, {"frequency_cm-1": 315, "symmetry": "B1u (∥ c)", "relative_intensity": 15, "raman_active": false, "kinetic_energy": "O 82%, Te 17%"}, {"frequency_cm-1": 330, "symmetry": "B2u (∥ b)", "relative_intensity": 9, "raman_active": false, "kinetic_energy": "O 63%, Ni 15%"}, {"frequency_cm-1": 341, "symmetry": "B1u (∥ c)", "relative_intensity": 74, "raman_active": false, "kinetic_energy": "O 81%, Te 19%"}, {"frequency_cm-1": 360, "symmetry": "Ag", "relative_intensity": null, "raman_active": true, "kinetic_energy": "O 100%"}, {"frequency_cm-1": 362, "symmetry": "B3u (∥ a)", "relative_intensity": 26, "raman_active": false, "kinetic_energy": "O 54%, Te 26%"}, {"frequency_cm-1": 371, "symmetry": "Ag", "relative_intensity": null, "raman_active": true, "kinetic_energy": "O 99%"}, {"frequency_cm-1": 374, "symmetry": "B2u (∥ b)", "relative_intensity": 35, "raman_active": false, "kinetic_energy": "O 45%, Te 32%, Ni 18%"}, {"frequency_cm-1": 375, "symmetry": "B1g", "relative_intensity": null, "raman_active": true, "kinetic_energy": "O 100%"}, {"frequency_cm-1": 396, "symmetry": "Au", "relative_intensity": null, "raman_active": false, "kinetic_energy": "O 98%"}, {"frequency_cm-1": 402, "symmetry": "B1g", "relative_intensity": null, "raman_active": true, "kinetic_energy": "O 96%"}, {"frequency_cm-1": 404, "symmetry": "B2u (∥ b)", "relative_intensity": 30, "raman_active": false, "kinetic_energy": "Zn 35%, O 33%, Te 31%"}, {"frequency_cm-1": 406, "symmetry": "B3u (∥ a)", "relative_intensity": 4, "raman_active": false, "kinetic_energy": "O 35%, Zn 32%, Te 31%"}, {"frequency_cm-1": 433, "symmetry": "B2g", "relative_intensity": null, "raman_active": true, "kinetic_energy": "O 91%"}, {"frequency_cm-1": 450, "symmetry": "Au", "relative_intensity": null, "raman_active": false, "kinetic_energy": "O 91%"}, {"frequency_cm-1": 453, "symmetry": "B2u (∥ b)", "relative_intensity": 100, "raman_active": false, "kinetic_energy": "O 87%"}, {"frequency_cm-1": 471, "symmetry": "B3g", "relative_intensity": null, "raman_active": true, "kinetic_energy": "O 96%"}, {"frequency_cm-1": 480, "symmetry": "B1u (∥ c)", "relative_intensity": 8, "raman_active": false, "kinetic_energy": "O 97%"}, {"frequency_cm-1": 487, "symmetry": "B3u (∥ a)", "relative_intensity": 39, "raman_active": false, "kinetic_energy": "O 82%"}, {"frequency_cm-1": 504, "symmetry": "Ag", "relative_intensity": null, "raman_active": true, "kinetic_energy": "O 100%"}, {"frequency_cm-1": 538, "symmetry": "B1g", "relative_intensity": null, "raman_active": true, "kinetic_energy": "O 100%"}, {"frequency_cm-1": 596, "symmetry": "B3g", "relative_intensity": null, "raman_active": true, "kinetic_energy": "O 99%", "motion": "stretches Te–O"}, {"frequency_cm-1": 611, "symmetry": "B2g", "relative_intensity": null, "raman_active": true, "kinetic_energy": "O 99%", "motion": "stretches Te–O"}, {"frequency_cm-1": 630, "symmetry": "B1u (∥ c)", "relative_intensity": 62, "raman_active": false, "kinetic_energy": "O 93%", "motion": "stretches Te–O"}, {"frequency_cm-1": 636, "symmetry": "B3u (∥ a)", "relative_intensity": 81, "raman_active": false, "kinetic_energy": "O 90%", "motion": "stretches Te–O"}, {"frequency_cm-1": 643, "symmetry": "Ag", "relative_intensity": null, "raman_active": true, "kinetic_energy": "O 100%", "motion": "stretches Te–O"}, {"frequency_cm-1": 644, "symmetry": "B2u (∥ b)", "relative_intensity": 0, "raman_active": false, "kinetic_energy": "O 91%", "motion": "stretches Te–O"}, {"frequency_cm-1": 670, "symmetry": "Au", "relative_intensity": null, "raman_active": false, "kinetic_energy": "O 86%", "motion": "stretches Te–O"}, {"frequency_cm-1": 673, "symmetry": "B1g", "relative_intensity": null, "raman_active": true, "kinetic_energy": "O 98%", "motion": "stretches Te–O"}, {"frequency_cm-1": 800, "symmetry": "B1g", "relative_intensity": null, "raman_active": true, "kinetic_energy": "O 100%", "motion": "stretches Te–O and Zn–O"}, {"frequency_cm-1": 800, "symmetry": "Ag", "relative_intensity": null, "raman_active": true, "kinetic_energy": "O 100%", "motion": "stretches Te–O and Zn–O"}, {"frequency_cm-1": 843, "symmetry": "B2u (∥ b)", "relative_intensity": 46, "raman_active": false, "kinetic_energy": "O 88%", "motion": "stretches Zn–O and Te–O"}, {"frequency_cm-1": 843, "symmetry": "B3u (∥ a)", "relative_intensity": 34, "raman_active": false, "kinetic_energy": "O 88%", "motion": "stretches Zn–O and Te–O"}]}}, "ground_state": {"method": "r²SCAN+U", "program": "dft", "energy_above_hull_meV_per_atom": 58, "magnetic_order": "antiferromagnetic"}, "notes_on_the_results": {"notes": ["The second strongest line, at 636 cm⁻¹, is 81% as strong as the strongest, so a small error could make them change places. No line or strength counts as a value, since the structure is unstable.", "The Born charges, as means over directions and each element's atoms, are 2.36 for Zn, 2.08 for Ni, 5.14 for Te and −1.94 for O. A line's dipole needn't follow from the mean Born charges, since their principal values run from 1.86 to 2.83 for Zn and from −2.71 to −1.45 for O.", "An imaginary frequency means that in r²SCAN+U the crystal would distort along that vibration. Moving the atoms along the vibration at 131i cm⁻¹ would lower the space group to Pmn2_1."]}, "run_times": {"this_property": ["r²SCAN+U finite-difference Γ-point phonons with their ground state (20 atoms, 64 k-points, spin-polarised): 7.5 min on 16 vCPUs (AMD EPYC).", "r²SCAN+U single point with Berry-phase polarisation, 18 runs (20 atoms, 144 k-points, spin-polarised): 22 to 50 s each on 16 vCPUs, summing to 12 min.", "HSE06 single point (20 atoms, 24 k-points, spin-polarised): 47 s on 16 vCPUs (AMD EPYC).", "HSE06 DFPT permittivity and Born charges with their ground state (20 atoms, 24 k-points, further k-points of its own for the field's response, spin-polarised): 5.9 min on 32 vCPUs (AMD EPYC).", "Together these used 8.4 vCPU-hours."]}}